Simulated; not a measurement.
{"material": "PdZn on AlGaAs₂(001)", "family": "metallic compounds on III–V and II–VI semiconductors", "design": {"semiconductor": "AlGaAs2", "face": "(001)", "contact": "PdZn"}, "name": "PdZn on AlGaAs₂(001)", "semiconductor": "AlGaAs2", "semiconductor_face": "(001)", "contact": "PdZn", "contact_structure": "relaxed from COD 1538775", "contact_space_group": "P4/mmm", "spin": "none, so any magnetic order is left out", "terminating_element": null, "segregated_element": null, "method": "Periodic cells of alternating semiconductor and contact, each with two interfaces and its own orientation of the contact, which takes the strain. The learned potential PET-MAD chose each cell's endings and arrangement. Our DFT code then relaxed all but the semiconductor's middle in r²SCAN (PAW, 480 eV). A barrier joins r²SCAN's Fermi level to the bulk's HSE06 band edges through the electrostatic potential in that middle, with spin–orbit coupling in the valence edge. It and the interface energy are means of the cell's two interfaces. The interface energy is against the bulk semiconductor and the strained contact, whose strain energy is the learned potential's, at the chemical potentials given, which are in the middle of any range that is left free, and against the pure element for any added atoms. That with no reservoir has each cell at the potentials that favour it least, of those that the two crystals allow with the difference between the two mixed elements held as given. A relaxation has settled once its forces are under 0.12 eV/Å and the next step promises under 0.03 eV, or once they are under 0.35 eV/Å and two steps have gained under 0.03 eV.", "check_against_measurements": {"summary": "This method failed its comparison with measurements on such contacts. Against 47 published barriers of cleanly laid contacts on III–V crystals, nearly all pure metals and two on an antimony-covered face, it was 0.30 eV off (root mean square), and 0.19 eV too low on average. The difference between two contacts on one crystal was 0.22 eV off, which is worse than the 0.17 eV of predicting none, though the difference between two semiconductors under one metal did beat that. These compounds, the ordered alloys and interface energies are unchecked. So these values are this method's, and aren't known to be a real contact's.", "properties": {}}, "notes": ["arsenic's chemical potential is against its layers as r²SCAN relaxed them, which lie much further apart than in grey arsenic", "every interface is clean and at 0 K; the search lets the outer 3 to 4 Å of each crystal mix, which for a reactive metal can take up most or all of the contact, as that may be only 11 Å thick", "the search is short and can miss the lowest arrangement, and the barriers have no image lowering or band bending", "the k-mesh is shifted to leave out the zone's centre, so states at a band's very edge aren't sampled; a negative barrier means that the Fermi level lies in the band, and its size is rough", "VASP supplied the band edges' small steps from the k-mesh to the true extrema, and the spin–orbit shift", "the two mixed elements' chemical potentials differ as the energies of formation of AlAs and GaAs do, or as nearly as the contact allows", "AlGaAs₂ is an ordered crystal, which stands for the alloy with equal parts", "a parent compound's calculated gap is 0.2 to 0.4 eV too narrow, so this crystal's is probably narrower than the real alloy's"], "caution": "Some of these results are doubtful; see the notes after them.", "electron_barrier_eV": 0.95, "hole_barrier_eV": 0.79, "hse06_band_gap_eV": 1.74, "interface_energy_J_per_m2": 0.92, "interface_energy_with_no_reservoir_J_per_m2": 1.7, "values_are": "means over the cells", "cells_without_a_result": 0, "barrier_standard_error_eV": 0.07, "barrier_standard_error_is": "from the 0.14 eV by which such a contact's cells usually scatter", "chemical_potentials_against_the_elements_eV": {"Al": -0.79, "Ga": -0.45, "As": -0.45, "Pd": -0.6, "Zn": -0.6}, "cells": [{"contact_face": "(001)", "contact_strains_percent": [-1.5, -1.5], "area_angstrom2": 64.5, "formula": "Al20As32Ga16Pd40Zn32", "electron_barrier_eV": 1.1, "hole_barrier_eV": 0.64, "interface_energy_J_per_m2": 0.73, "k_mesh": [4, 4, 1], "largest_force_eV_per_angstrom": 0.012, "relaxation_settled": true, "thickest_mixed_layer_angstrom": 0.0, "contact_atoms": 72, "contact_atoms_over_3.6_angstrom_from_the_semiconductors": 48, "structure_from_the_learned_potential": {"lattice_angstrom": [[8.029, 0.0, 0.0], [0.0, 8.029, 0.0], [2.009, -2.025, 39.761]], "species": ["Zn", "Zn", "Zn", "Zn", "Zn", "Zn", "Zn", "Zn", "Pd", "Pd", "Pd", "Pd", "Pd", "Pd", "Pd", "Pd", "Al", "Al", "Al", "Al", "As", "As", "As", "As", "Ga", "Ga", "Ga", "Ga", "As", "As", "As", "As", "Al", "Al", "Al", "Al", "As", "As", "As", "As", "Ga", "Ga", "Ga", "Ga", "As", "As", "As", "As", "Al", "Al", "Al", "Al", "As", "As", "As", "As", "Ga", "Ga", "Ga", "Ga", "As", "As", "As", "As", "Al", "Al", "Al", "Al", "As", "As", "As", "As", "Ga", "Ga", "Ga", "Ga", "As", "As", "As", "As", "Al", "Al", "Al", "Al", "Pd", "Pd", "Pd", "Pd", "Pd", "Pd", "Pd", "Pd", "Zn", "Zn", "Zn", "Zn", "Zn", "Zn", "Zn", "Zn", "Pd", "Pd", "Pd", "Pd", "Pd", "Pd", "Pd", "Pd", "Zn", "Zn", "Zn", "Zn", "Zn", "Zn", "Zn", "Zn", "Pd", "Pd", "Pd", "Pd", "Pd", "Pd", "Pd", "Pd", "Zn", "Zn", "Zn", "Zn", "Zn", "Zn", "Zn", "Zn", "Pd", "Pd", "Pd", "Pd", "Pd", "Pd", "Pd", "Pd"], "cartesian_positions_angstrom": [[2.01, 2.011, -13.336], [6.023, 2.011, -13.336], [6.023, 6.026, -13.336], [2.009, 6.026, -13.336], [0.003, 0.003, -13.295], [0.003, 4.019, -13.295], [4.017, 0.004, -13.294], [4.017, 4.018, -13.294], [6.026, 4.016, -11.632], [2.011, 4.017, -11.632], [2.011, 0.002, -11.632], [6.026, 0.002, -11.632], [0.001, 2.01, -11.602], [0.001, 6.024, -11.6], [4.016, 6.024, -11.6], [4.016, 2.01, -11.598], [2.008, 6.025, -10.024], [6.024, 2.01, -10.024], [2.007, 2.01, -10.024], [6.023, 6.025, -10.024], [4.015, 6.024, -8.54], [4.016, 2.01, -8.54], [0.001, 2.01, -8.539], [0.001, 6.024, -8.539], [4.016, 4.017, -7.094], [4.016, 8.032, -7.094], [0.001, 4.018, -7.094], [0.001, 8.032, -7.094], [6.024, 0.0, -5.673], [6.024, 4.015, -5.673], [2.009, 0.0, -5.673], [2.009, 4.015, -5.673], [6.022, 6.022, -4.256], [6.022, 2.007, -4.256], [2.007, 6.022, -4.256], [2.007, 2.007, -4.256], [0.0, 6.022, -2.844], [0.0, 2.007, -2.844], [4.015, 6.022, -2.844], [4.015, 2.007, -2.844], [0.0, 0.0, -1.422], [0.0, 4.015, -1.422], [4.015, 0.0, -1.422], [4.015, 4.015, -1.422], [6.022, 0.0, 0.0], [6.022, 4.015, 0.0], [2.007, 0.0, 0.0], [2.007, 4.015, 0.0], [6.022, 6.022, 1.411], [6.022, 2.007, 1.411], [2.007, 6.022, 1.411], [2.007, 2.007, 1.411], [0.0, 6.022, 2.822], [0.0, 2.007, 2.822], [4.015, 6.022, 2.822], [4.015, 2.007, 2.822], [0.0, 0.0, 4.245], [0.0, 4.015, 4.245], [4.015, 0.0, 4.245], [4.015, 4.015, 4.245], [6.022, -0.004, 5.674], [6.022, 4.012, 5.674], [2.008, -0.004, 5.674], [2.008, 4.012, 5.674], [6.02, 2.004, 7.084], [2.005, 2.004, 7.084], [6.02, 6.019, 7.085], [2.005, 6.019, 7.084], [8.027, 2.0, 8.5], [4.012, 2.0, 8.501], [8.027, 6.016, 8.501], [4.012, 6.016, 8.502], [4.015, 4.008, 9.919], [8.029, 8.023, 9.919], [8.03, 4.007, 9.918], [4.015, 8.023, 9.92], [2.007, 4.0, 11.367], [2.007, 8.015, 11.368], [6.022, 4.0, 11.367], [6.022, 8.015, 11.369], [2.008, 6.008, 12.852], [6.023, 6.008, 12.852], [6.023, 1.994, 12.852], [2.008, 1.994, 12.852], [6.02, 8.014, 14.425], [2.005, 8.014, 14.426], [2.005, 3.999, 14.426], [6.02, 3.999, 14.428], [4.012, 1.992, 14.461], [8.026, 6.006, 14.461], [8.026, 1.992, 14.461], [4.012, 6.006, 14.461], [4.013, 8.016, 16.121], [8.027, 8.016, 16.121], [4.013, 4.001, 16.121], [8.028, 4.001, 16.121], [2.006, 1.995, 16.162], [2.006, 6.01, 16.162], [6.021, 6.01, 16.162], [6.021, 1.995, 16.162], [2.007, 8.015, 17.859], [8.029, 6.008, 17.867], [2.007, 4.0, 17.859], [8.029, 1.993, 17.867], [6.022, 8.015, 17.859], [4.015, 6.008, 17.867], [6.022, 4.0, 17.859], [4.015, 1.993, 17.867], [4.015, 8.016, 19.576], [2.008, 6.009, 19.578], [4.016, 4.002, 19.576], [2.008, 1.994, 19.578], [8.03, 8.016, 19.576], [6.023, 6.009, 19.578], [8.03, 4.002, 19.576], [6.023, 1.994, 19.578], [2.009, 8.015, 21.294], [8.031, 6.007, 21.294], [2.009, 4.0, 21.294], [8.031, 1.993, 21.294], [6.024, 8.015, 21.294], [4.016, 6.007, 21.294], [6.024, 4.0, 21.293], [4.016, 1.993, 21.294], [4.017, 8.016, 23.01], [2.01, 6.009, 23.012], [4.017, 4.001, 23.01], [2.01, 1.994, 23.012], [8.032, 8.016, 23.01], [6.025, 6.009, 23.012], [8.032, 4.001, 23.01], [6.025, 1.994, 23.012], [2.01, 8.015, 24.729], [8.033, 6.007, 24.721], [2.01, 4.0, 24.728], [8.033, 1.993, 24.721], [6.025, 8.015, 24.728], [4.018, 6.007, 24.721], [6.025, 4.0, 24.728], [4.018, 1.993, 24.721]]}, "structure_relaxed_in_r2scan": {"lattice_angstrom": [[8.029, 0.0, 0.0], [0.0, 8.029, 0.0], [2.009, -2.025, 39.76]], "species": ["Zn", "Zn", "Zn", "Zn", "Zn", "Zn", "Zn", "Zn", "Pd", "Pd", "Pd", "Pd", "Pd", "Pd", "Pd", "Pd", "Al", "Al", "Al", "Al", "As", "As", "As", "As", "Ga", "Ga", "Ga", "Ga", "As", "As", "As", "As", "Al", "Al", "Al", "Al", "As", "As", "As", "As", "Ga", "Ga", "Ga", "Ga", "As", "As", "As", "As", "Al", "Al", "Al", "Al", "As", "As", "As", "As", "Ga", "Ga", "Ga", "Ga", "As", "As", "As", "As", "Al", "Al", "Al", "Al", "As", "As", "As", "As", "Ga", "Ga", "Ga", "Ga", "As", "As", "As", "As", "Al", "Al", "Al", "Al", "Pd", "Pd", "Pd", "Pd", "Pd", "Pd", "Pd", "Pd", "Zn", "Zn", "Zn", "Zn", "Zn", "Zn", "Zn", "Zn", "Pd", "Pd", "Pd", "Pd", "Pd", "Pd", "Pd", "Pd", "Zn", "Zn", "Zn", "Zn", "Zn", "Zn", "Zn", "Zn", "Pd", "Pd", "Pd", "Pd", "Pd", "Pd", "Pd", "Pd", "Zn", "Zn", "Zn", "Zn", "Zn", "Zn", "Zn", "Zn", "Pd", "Pd", "Pd", "Pd", "Pd", "Pd", "Pd", "Pd"], "cartesian_positions_angstrom": [[2.009, 2.011, -13.324], [6.023, 2.011, -13.323], [6.023, 6.026, -13.323], [2.009, 6.026, -13.323], [0.001, 0.004, -13.271], [0.001, 4.019, -13.271], [4.016, 0.004, -13.27], [4.016, 4.018, -13.27], [6.024, 4.018, -11.62], [2.009, 4.018, -11.62], [2.009, 0.003, -11.62], [6.024, 0.003, -11.62], [0.001, 2.011, -11.592], [0.001, 6.026, -11.591], [4.016, 6.026, -11.591], [4.016, 2.011, -11.59], [2.008, 6.025, -10.029], [6.024, 2.011, -10.029], [2.008, 2.011, -10.029], [6.023, 6.025, -10.029], [4.016, 6.024, -8.539], [4.016, 2.009, -8.539], [0.001, 2.009, -8.538], [0.001, 6.024, -8.538], [4.016, 4.016, -7.106], [4.016, 8.031, -7.106], [0.001, 4.016, -7.106], [0.001, 8.031, -7.106], [6.023, 0.0, -5.678], [6.023, 4.015, -5.678], [2.008, 0.0, -5.678], [2.008, 4.015, -5.678], [6.022, 6.022, -4.256], [6.022, 2.007, -4.256], [2.007, 6.022, -4.256], [2.007, 2.007, -4.256], [0.0, 6.022, -2.844], [0.0, 2.007, -2.844], [4.015, 6.022, -2.844], [4.015, 2.007, -2.844], [0.0, 0.0, -1.422], [0.0, 4.015, -1.422], [4.015, 0.0, -1.422], [4.015, 4.015, -1.422], [6.022, 0.0, 0.0], [6.022, 4.015, 0.0], [2.007, 0.0, 0.0], [2.007, 4.015, 0.0], [6.022, 6.022, 1.411], [6.022, 2.007, 1.411], [2.007, 6.022, 1.411], [2.007, 2.007, 1.411], [0.0, 6.022, 2.822], [0.0, 2.007, 2.822], [4.015, 6.022, 2.822], [4.015, 2.007, 2.822], [0.0, 0.0, 4.245], [0.0, 4.015, 4.245], [4.015, 0.0, 4.245], [4.015, 4.015, 4.245], [6.022, -0.003, 5.671], [6.022, 4.012, 5.672], [2.007, -0.003, 5.671], [2.007, 4.012, 5.672], [6.022, 2.003, 7.094], [2.007, 2.003, 7.094], [6.022, 6.018, 7.094], [2.007, 6.018, 7.094], [8.029, 2.001, 8.514], [4.014, 2.001, 8.514], [8.029, 6.016, 8.514], [4.014, 6.016, 8.514], [4.015, 4.008, 9.94], [8.029, 8.023, 9.941], [8.029, 4.008, 9.94], [4.015, 8.023, 9.941], [2.007, 4.005, 11.37], [2.007, 8.02, 11.371], [6.022, 4.005, 11.37], [6.022, 8.02, 11.371], [2.007, 6.011, 12.861], [6.022, 6.011, 12.861], [6.022, 1.997, 12.861], [2.007, 1.997, 12.861], [6.022, 8.017, 14.421], [2.007, 8.017, 14.422], [2.007, 4.002, 14.422], [6.022, 4.002, 14.423], [4.015, 1.995, 14.451], [8.029, 6.009, 14.451], [8.029, 1.995, 14.451], [4.015, 6.009, 14.451], [4.015, 8.016, 16.101], [8.029, 8.016, 16.101], [4.015, 4.002, 16.101], [8.03, 4.002, 16.101], [2.008, 1.995, 16.154], [2.008, 6.01, 16.154], [6.022, 6.01, 16.154], [6.022, 1.994, 16.154], [2.008, 8.016, 17.863], [8.03, 6.009, 17.872], [2.008, 4.002, 17.863], [8.03, 1.994, 17.872], [6.023, 8.016, 17.863], [4.015, 6.009, 17.872], [6.023, 4.002, 17.863], [4.015, 1.994, 17.872], [4.016, 8.016, 19.581], [2.009, 6.009, 19.579], [4.016, 4.001, 19.581], [2.009, 1.994, 19.579], [8.031, 8.016, 19.581], [6.023, 6.009, 19.579], [8.031, 4.001, 19.581], [6.023, 1.994, 19.579], [2.009, 8.016, 21.295], [8.031, 6.008, 21.295], [2.009, 4.001, 21.295], [8.031, 1.994, 21.295], [6.024, 8.016, 21.295], [4.016, 6.008, 21.295], [6.024, 4.001, 21.295], [4.016, 1.994, 21.295], [4.017, 8.016, 23.011], [2.01, 6.008, 23.01], [4.017, 4.001, 23.012], [2.01, 1.994, 23.01], [8.031, 8.015, 23.011], [6.024, 6.008, 23.01], [8.031, 4.001, 23.012], [6.024, 1.994, 23.01], [2.01, 8.015, 24.728], [8.032, 6.008, 24.719], [2.01, 4.001, 24.728], [8.032, 1.993, 24.719], [6.024, 8.015, 24.728], [4.017, 6.008, 24.719], [6.024, 4.001, 24.728], [4.017, 1.993, 24.719]]}}, {"contact_face": "(111)", "contact_strains_percent": [2.4, -1.5], "area_angstrom2": 64.5, "formula": "Al15As28Ga17Pd32Zn28", "electron_barrier_eV": 0.87, "hole_barrier_eV": 0.87, "interface_energy_J_per_m2": 0.9, "rough_electron_barriers_at_the_semiconductors_upper_and_lower_faces_from_the_field_in_its_middle_eV": [1.01, 0.72], "k_mesh": [4, 4, 1], "largest_force_eV_per_angstrom": 0.021, "relaxation_settled": true, "thickest_mixed_layer_angstrom": 0.0, "contact_atoms": 60, "contact_atoms_over_3.6_angstrom_from_the_semiconductors": 36, "structure_from_the_learned_potential": {"lattice_angstrom": [[8.029, 0.0, 0.0], [0.0, 8.029, 0.0], [3.395, 0.018, 33.986]], "species": ["Zn", "Zn", "Zn", "Zn", "Pd", "Pd", "Pd", "Pd", "Zn", "Zn", "Zn", "Zn", "Pd", "Pd", "Pd", "Pd", "Al", "Al", "Al", "Ga", "As", "As", "As", "As", "Ga", "Ga", "Ga", "Ga", "As", "As", "As", "As", "Al", "Al", "Al", "Al", "As", "As", "As", "As", "Ga", "Ga", "Ga", "Ga", "As", "As", "As", "As", "Al", "Al", "Al", "Al", "As", "As", "As", "As", "Ga", "Ga", "Ga", "Ga", "As", "As", "As", "As", "Al", "Al", "Al", "Al", "As", "As", "As", "As", "Ga", "Ga", "Ga", "Ga", "Pd", "Pd", "Pd", "Pd", "Zn", "Zn", "Zn", "Zn", "Pd", "Pd", "Pd", "Pd", "Zn", "Zn", "Zn", "Zn", "Pd", "Pd", "Pd", "Pd", "Zn", "Zn", "Zn", "Zn", "Pd", "Pd", "Pd", "Pd", "Zn", "Zn", "Zn", "Zn", "Pd", "Pd", "Pd", "Pd", "Zn", "Zn", "Zn", "Zn", "Pd", "Pd", "Pd", "Pd"], "cartesian_positions_angstrom": [[3.629, 0.982, -13.524], [7.644, 2.974, -13.52], [3.63, 4.986, -13.512], [7.645, 7.01, -13.508], [6.163, 4.98, -12.61], [2.14, 7.012, -12.597], [2.114, 2.985, -12.587], [6.128, 0.964, -12.576], [4.708, 2.981, -11.795], [0.702, 5.016, -11.789], [4.713, 6.967, -11.779], [0.693, 0.977, -11.772], [3.261, 0.908, -10.89], [7.274, 3.049, -10.892], [3.184, 4.911, -10.879], [7.236, 7.069, -10.862], [1.99, 6.91, -10.039], [6.021, 1.106, -10.024], [1.994, 2.846, -10.025], [5.99, 5.06, -10.019], [4.06, 5.719, -8.6], [4.088, 1.717, -8.585], [0.085, 6.33, -8.574], [0.064, 2.284, -8.573], [8.011, 4.209, -7.117], [4.008, 7.843, -7.105], [3.995, 3.834, -7.095], [-0.001, 0.187, -7.088], [6.018, 0.001, -5.682], [6.012, 4.019, -5.688], [2.009, -0.003, -5.678], [1.988, 4.011, -5.685], [6.022, 6.022, -4.256], [6.022, 2.007, -4.256], [2.007, 6.022, -4.256], [2.007, 2.007, -4.256], [0.0, 6.022, -2.844], [0.0, 2.007, -2.844], [4.015, 6.022, -2.844], [4.015, 2.007, -2.844], [0.0, 0.0, -1.422], [0.0, 4.015, -1.422], [4.015, 0.0, -1.422], [4.015, 4.015, -1.422], [6.022, 0.0, 0.0], [6.022, 4.015, 0.0], [2.007, 0.0, 0.0], [2.007, 4.015, 0.0], [6.022, 6.022, 1.411], [6.022, 2.007, 1.411], [2.007, 6.022, 1.411], [2.007, 2.007, 1.411], [0.0, 6.022, 2.822], [0.0, 2.007, 2.822], [4.015, 6.022, 2.822], [4.015, 2.007, 2.822], [0.0, 0.0, 4.245], [0.0, 4.015, 4.245], [4.015, 0.0, 4.245], [4.015, 4.015, 4.245], [6.021, -0.072, 5.676], [6.021, 3.943, 5.676], [2.007, 0.061, 5.677], [2.007, 4.075, 5.677], [2.017, 2.086, 7.1], [6.032, 5.931, 7.098], [2.017, 6.101, 7.1], [6.032, 1.916, 7.098], [-0.02, 6.487, 8.498], [-0.02, 2.472, 8.498], [3.996, 1.539, 8.501], [3.996, 5.554, 8.501], [4.685, 7.312, 10.017], [4.686, 3.296, 10.018], [0.67, 0.727, 10.025], [0.67, 4.743, 10.025], [7.094, 3.016, 10.916], [7.093, 7.031, 10.916], [3.077, 1.0, 10.923], [3.076, 5.014, 10.923], [1.768, 7.022, 11.811], [1.767, 3.008, 11.81], [5.786, 5.02, 11.81], [5.785, 1.007, 11.81], [4.369, 7.016, 12.605], [4.368, 3.001, 12.606], [0.352, 5.027, 12.609], [0.351, 1.012, 12.609], [6.874, 3.012, 13.526], [6.874, 7.026, 13.526], [2.86, 0.998, 13.528], [2.86, 5.014, 13.528], [5.368, 5.021, 14.42], [1.352, 7.016, 14.422], [5.369, 1.006, 14.419], [1.354, 3.001, 14.42], [3.887, 3.009, 15.242], [7.902, 5.012, 15.244], [3.887, 7.025, 15.243], [7.902, 0.998, 15.243], [6.421, 7.023, 16.134], [2.404, 0.996, 16.138], [6.419, 3.008, 16.136], [2.407, 5.011, 16.136], [4.938, 5.016, 17.002], [0.924, 7.018, 17.005], [4.938, 1.0, 17.001], [0.924, 3.006, 17.001], [7.473, 0.994, 17.862], [3.457, 3.006, 17.864], [7.47, 5.008, 17.866], [3.455, 7.022, 17.867], [5.989, 7.018, 18.743], [1.974, 0.994, 18.752], [5.988, 3.006, 18.749], [1.974, 5.012, 18.745], [0.491, 2.994, 19.588], [4.501, 5.02, 19.593], [0.485, 7.01, 19.596], [4.506, 1.001, 19.59]]}, "structure_relaxed_in_r2scan": {"lattice_angstrom": [[8.029, 0.0, 0.0], [0.0, 8.029, 0.0], [3.345, 0.016, 33.949]], "species": ["Zn", "Zn", "Zn", "Zn", "Pd", "Pd", "Pd", "Pd", "Zn", "Zn", "Zn", "Zn", "Pd", "Pd", "Pd", "Pd", "Al", "Al", "Al", "Ga", "As", "As", "As", "As", "Ga", "Ga", "Ga", "Ga", "As", "As", "As", "As", "Al", "Al", "Al", "Al", "As", "As", "As", "As", "Ga", "Ga", "Ga", "Ga", "As", "As", "As", "As", "Al", "Al", "Al", "Al", "As", "As", "As", "As", "Ga", "Ga", "Ga", "Ga", "As", "As", "As", "As", "Al", "Al", "Al", "Al", "As", "As", "As", "As", "Ga", "Ga", "Ga", "Ga", "Pd", "Pd", "Pd", "Pd", "Zn", "Zn", "Zn", "Zn", "Pd", "Pd", "Pd", "Pd", "Zn", "Zn", "Zn", "Zn", "Pd", "Pd", "Pd", "Pd", "Zn", "Zn", "Zn", "Zn", "Pd", "Pd", "Pd", "Pd", "Zn", "Zn", "Zn", "Zn", "Pd", "Pd", "Pd", "Pd", "Zn", "Zn", "Zn", "Zn", "Pd", "Pd", "Pd", "Pd"], "cartesian_positions_angstrom": [[3.627, 0.991, -13.508], [7.643, 2.978, -13.503], [3.628, 4.998, -13.495], [7.641, 7.004, -13.491], [6.141, 4.98, -12.593], [2.12, 7.025, -12.59], [2.104, 2.998, -12.581], [6.121, 0.97, -12.571], [4.699, 2.984, -11.765], [0.693, 5.019, -11.772], [4.704, 6.979, -11.755], [0.682, 0.988, -11.747], [3.244, 0.929, -10.9], [7.258, 3.045, -10.895], [3.175, 4.936, -10.888], [7.234, 7.056, -10.874], [2.002, 6.942, -10.044], [6.037, 1.079, -10.026], [2.005, 2.88, -10.028], [6.004, 5.051, -10.004], [4.072, 5.72, -8.603], [4.107, 1.718, -8.594], [0.111, 6.318, -8.58], [0.087, 2.272, -8.581], [8.009, 4.203, -7.134], [3.999, 7.838, -7.125], [3.996, 3.823, -7.114], [-0.006, 0.183, -7.103], [6.01, -0.0, -5.685], [6.012, 4.016, -5.688], [2.005, -0.002, -5.677], [1.988, 4.011, -5.687], [6.022, 6.022, -4.256], [6.022, 2.007, -4.256], [2.007, 6.022, -4.256], [2.007, 2.007, -4.256], [0.0, 6.022, -2.844], [0.0, 2.007, -2.844], [4.015, 6.022, -2.844], [4.015, 2.007, -2.844], [0.0, 0.0, -1.422], [0.0, 4.015, -1.422], [4.015, 0.0, -1.422], [4.015, 4.015, -1.422], [6.022, 0.0, 0.0], [6.022, 4.015, 0.0], [2.007, 0.0, 0.0], [2.007, 4.015, 0.0], [6.022, 6.022, 1.411], [6.022, 2.007, 1.411], [2.007, 6.022, 1.411], [2.007, 2.007, 1.411], [0.0, 6.022, 2.822], [0.0, 2.007, 2.822], [4.015, 6.022, 2.822], [4.015, 2.007, 2.822], [0.0, 0.0, 4.245], [0.0, 4.015, 4.245], [4.015, 0.0, 4.245], [4.015, 4.015, 4.245], [6.027, -0.076, 5.668], [6.027, 3.938, 5.668], [2.013, 0.072, 5.668], [2.013, 4.087, 5.668], [2.047, 2.096, 7.106], [6.061, 5.928, 7.107], [2.046, 6.112, 7.107], [6.062, 1.913, 7.107], [0.016, 6.485, 8.488], [0.018, 2.472, 8.488], [4.032, 1.538, 8.489], [4.031, 5.554, 8.488], [4.652, 7.294, 10.048], [4.651, 3.279, 10.047], [0.637, 0.732, 10.049], [0.637, 4.745, 10.049], [7.091, 3.004, 10.92], [7.092, 7.02, 10.92], [3.077, 1.005, 10.921], [3.077, 5.019, 10.921], [1.776, 7.03, 11.834], [1.776, 3.016, 11.834], [5.791, 5.008, 11.833], [5.791, 0.993, 11.834], [4.359, 7.015, 12.611], [4.361, 3.0, 12.61], [0.344, 5.023, 12.612], [0.345, 1.008, 12.611], [6.864, 3.017, 13.527], [6.863, 7.031, 13.526], [2.849, 0.992, 13.528], [2.849, 5.005, 13.527], [5.342, 5.027, 14.43], [1.326, 7.008, 14.43], [5.341, 1.014, 14.429], [1.327, 2.993, 14.431], [3.864, 3.015, 15.245], [7.88, 5.006, 15.246], [3.866, 7.029, 15.245], [7.88, 0.992, 15.245], [6.412, 7.019, 16.128], [2.396, 1.0, 16.132], [6.412, 3.004, 16.131], [2.396, 5.017, 16.13], [4.919, 5.013, 17.008], [0.904, 7.02, 17.012], [4.921, 0.997, 17.01], [0.907, 3.008, 17.01], [7.468, 0.999, 17.854], [3.45, 3.005, 17.855], [7.461, 5.013, 17.857], [3.446, 7.021, 17.857], [5.96, 7.029, 18.732], [1.942, 0.988, 18.739], [5.956, 3.014, 18.738], [1.944, 5.004, 18.737], [0.448, 2.995, 19.586], [4.463, 5.026, 19.585], [0.447, 7.009, 19.593], [4.46, 1.006, 19.586]]}}, {"contact_face": "(001)", "contact_strains_percent": [-1.5, -1.5], "area_angstrom2": 80.6, "formula": "Al26As40Ga21Pd50Zn41", "electron_barrier_eV": 0.96, "hole_barrier_eV": 0.78, "interface_energy_J_per_m2": 0.99, "k_mesh": [4, 4, 1], "largest_force_eV_per_angstrom": 0.024, "relaxation_settled": true, "thickest_mixed_layer_angstrom": 0.1, "contact_atoms": 91, "contact_atoms_over_3.6_angstrom_from_the_semiconductors": 61, "structure_from_the_learned_potential": {"lattice_angstrom": [[4.015, 8.029, 0.0], [-8.029, 4.015, 0.0], [2.595, 1.437, 40.356]], "species": ["Zn", "Zn", "Zn", "Zn", "Zn", "Zn", "Zn", "Zn", "Zn", "Zn", "Pd", "Pd", "Pd", "Pd", "Pd", "Pd", "Pd", "Pd", "Pd", "Pd", "Al", "Al", "Zn", "Al", "Al", "Al", "Al", "As", "As", "As", "As", "As", "Ga", "Ga", "Ga", "Ga", "Ga", "As", "As", "As", "As", "As", "Al", "Al", "Al", "Al", "Al", "As", "As", "As", "As", "As", "Ga", "Ga", "Ga", "Ga", "Ga", "As", "As", "As", "As", "As", "Al", "Al", "Al", "Al", "Al", "As", "As", "As", "As", "As", "Ga", "Ga", "Ga", "Ga", "Ga", "As", "As", "As", "As", "As", "Al", "Al", "Al", "Al", "Al", "As", "As", "As", "As", "As", "Ga", "Ga", "Ga", "Ga", "Ga", "As", "As", "As", "As", "As", "Al", "Al", "Al", "Al", "Al", "Ga", "Pd", "Pd", "Pd", "Pd", "Pd", "Pd", "Pd", "Pd", "Pd", "Pd", "Zn", "Zn", "Zn", "Zn", "Zn", "Zn", "Zn", "Zn", "Zn", "Zn", "Pd", "Pd", "Pd", "Pd", "Pd", "Pd", "Pd", "Pd", "Pd", "Pd", "Zn", "Zn", "Zn", "Zn", "Zn", "Zn", "Zn", "Zn", "Zn", "Zn", "Pd", "Pd", "Pd", "Pd", "Pd", "Pd", "Pd", "Pd", "Pd", "Pd", "Zn", "Zn", "Zn", "Zn", "Zn", "Zn", "Zn", "Zn", "Zn", "Zn", "Pd", "Pd", "Pd", "Pd", "Pd", "Pd", "Pd", "Pd", "Pd", "Pd"], "cartesian_positions_angstrom": [[-4.05, 11.56, -13.775], [-4.536, 8.651, -13.757], [1.055, 7.953, -13.753], [-1.673, 8.301, -13.755], [0.659, 5.068, -13.701], [-5.219, 3.114, -13.692], [-2.132, 5.454, -13.664], [-2.544, 2.749, -13.664], [0.346, 2.31, -13.637], [-4.891, 5.845, -13.612], [-2.89, 9.883, -12.189], [2.319, 6.34, -12.166], [-1.321, 1.097, -12.139], [-0.524, 6.736, -12.052], [-3.276, 7.098, -11.991], [-0.088, 9.518, -11.954], [-6.454, 4.607, -11.846], [-6.112, 7.487, -11.853], [-0.946, 3.923, -11.824], [-3.69, 4.255, -11.677], [0.794, 5.255, -10.548], [-4.422, 8.798, -10.551], [3.685, 7.634, -10.405], [-1.615, 10.712, -10.237], [-2.095, 5.719, -10.198], [-2.087, 2.398, -10.184], [-6.037, 6.017, -9.897], [-0.088, 2.039, -8.566], [-3.92, 2.097, -8.575], [-3.679, 10.052, -8.54], [-3.991, 6.013, -8.542], [-0.194, 5.97, -8.489], [0.003, 8.066, -7.189], [-0.044, 0.056, -7.091], [-3.964, 8.005, -7.073], [-4.012, 4.039, -7.058], [-0.035, 3.993, -7.05], [-6.04, 4.016, -5.678], [2.021, 4.024, -5.692], [1.971, 8.02, -5.698], [-2.024, 4.012, -5.627], [-1.957, 8.034, -5.678], [-2.007, 10.037, -4.256], [-6.022, 6.022, -4.256], [2.007, 6.022, -4.256], [-2.007, 2.007, -4.256], [-2.007, 6.022, -4.256], [0.0, 10.037, -2.844], [-4.015, 6.022, -2.844], [-4.015, 10.037, -2.844], [0.0, 2.007, -2.844], [0.0, 6.022, -2.844], [-4.015, 4.015, -1.422], [-4.015, 8.029, -1.422], [0.0, 0.0, -1.422], [0.0, 4.015, -1.422], [0.0, 8.029, -1.422], [-6.022, 4.015, 0.0], [2.007, 4.015, 0.0], [2.007, 8.029, 0.0], [-2.007, 4.015, 0.0], [-2.007, 8.029, 0.0], [-2.007, 10.037, 1.411], [-6.022, 6.022, 1.411], [2.007, 6.022, 1.411], [-2.007, 2.007, 1.411], [-2.007, 6.022, 1.411], [0.0, 10.037, 2.822], [-4.015, 6.022, 2.822], [-4.015, 10.037, 2.822], [0.0, 2.007, 2.822], [0.0, 6.022, 2.822], [-4.015, 4.015, 4.245], [-4.015, 8.029, 4.245], [0.0, 0.0, 4.245], [0.0, 4.015, 4.245], [0.0, 8.029, 4.245], [-6.018, 4.007, 5.676], [2.009, 4.017, 5.67], [2.008, 8.024, 5.673], [-2.008, 4.009, 5.672], [-2.009, 8.03, 5.675], [-6.025, 6.023, 7.068], [-2.002, 6.018, 7.073], [-2.013, 2.0, 7.08], [2.005, 6.02, 7.087], [-2.008, 10.032, 7.094], [-4.017, 6.024, 8.475], [0.001, 2.019, 8.493], [0.008, 9.97, 8.507], [-4.026, 10.09, 8.512], [-0.004, 5.991, 8.511], [-4.024, 3.987, 9.845], [-3.961, 8.053, 9.863], [0.004, 3.995, 9.943], [-0.015, 0.068, 9.954], [0.007, 7.953, 9.964], [-5.997, 4.0, 11.335], [-2.073, 3.921, 11.378], [-2.013, 8.04, 11.383], [-5.956, 8.056, 11.399], [2.014, 8.024, 11.453], [-2.384, 6.002, 12.734], [-5.582, 5.944, 12.79], [2.741, 6.12, 12.911], [-1.957, 10.078, 12.9], [-2.705, 1.916, 12.935], [0.155, 4.155, 13.325], [-4.274, 3.295, 14.438], [-0.683, 8.55, 14.465], [-7.133, 3.743, 14.468], [-3.603, 8.99, 14.481], [2.111, 8.113, 14.572], [-3.935, 6.12, 14.63], [-1.106, 5.762, 14.816], [-1.468, 2.897, 14.822], [-6.74, 6.516, 14.87], [1.66, 5.35, 14.954], [-1.909, 10.151, 16.211], [-2.329, 7.44, 16.302], [-3.183, 1.698, 16.306], [-5.515, 4.818, 16.319], [-4.629, 10.596, 16.34], [-2.773, 4.512, 16.356], [-0.334, 1.208, 16.372], [0.488, 7.067, 16.388], [-5.052, 7.733, 16.395], [0.063, 4.12, 16.532], [2.1, 8.145, 18.116], [1.724, 5.356, 18.068], [-6.722, 6.492, 18.059], [-7.113, 3.703, 18.102], [-0.724, 8.576, 18.095], [-1.13, 5.773, 18.064], [-1.547, 2.893, 18.082], [-3.494, 8.966, 18.081], [-3.917, 6.121, 18.048], [-4.339, 3.299, 18.076], [-0.296, 1.312, 19.8], [-4.715, 10.556, 19.806], [-5.121, 7.735, 19.764], [-5.514, 4.923, 19.798], [-3.127, 1.718, 19.82], [0.486, 6.945, 19.79], [0.093, 4.124, 19.752], [-1.911, 10.156, 19.83], [-2.327, 7.344, 19.793], [-2.724, 4.525, 19.782], [2.106, 8.137, 21.521], [1.701, 5.323, 21.474], [-6.725, 6.536, 21.492], [-7.128, 3.727, 21.538], [-0.713, 8.54, 21.523], [-1.11, 5.728, 21.482], [-1.506, 2.923, 21.498], [-3.525, 8.942, 21.511], [-3.924, 6.135, 21.5], [-4.323, 3.328, 21.538], [-0.294, 1.321, 23.229], [-4.727, 10.532, 23.232], [-5.13, 7.738, 23.225], [-5.528, 4.949, 23.248], [-3.12, 1.713, 23.222], [0.5, 6.92, 23.205], [0.111, 4.131, 23.202], [-1.921, 10.145, 23.247], [-2.32, 7.339, 23.212], [-2.715, 4.544, 23.21], [2.089, 8.126, 24.916], [1.688, 5.323, 24.962], [-6.725, 6.562, 24.968], [-7.144, 3.726, 24.964], [-0.713, 8.511, 24.939], [-1.101, 5.735, 24.915], [-1.503, 2.941, 24.884], [-3.529, 8.924, 24.961], [-3.888, 6.146, 24.955], [-4.307, 3.322, 24.938]]}, "structure_relaxed_in_r2scan": {"lattice_angstrom": [[4.015, 8.029, 0.0], [-8.029, 4.015, 0.0], [2.62, 1.413, 40.325]], "species": ["Zn", "Zn", "Zn", "Zn", "Zn", "Zn", "Zn", "Zn", "Zn", "Zn", "Pd", "Pd", "Pd", "Pd", "Pd", "Pd", "Pd", "Pd", "Pd", "Pd", "Al", "Al", "Zn", "Al", "Al", "Al", "Al", "As", "As", "As", "As", "As", "Ga", "Ga", "Ga", "Ga", "Ga", "As", "As", "As", "As", "As", "Al", "Al", "Al", "Al", "Al", "As", "As", "As", "As", "As", "Ga", "Ga", "Ga", "Ga", "Ga", "As", "As", "As", "As", "As", "Al", "Al", "Al", "Al", "Al", "As", "As", "As", "As", "As", "Ga", "Ga", "Ga", "Ga", "Ga", "As", "As", "As", "As", "As", "Al", "Al", "Al", "Al", "Al", "As", "As", "As", "As", "As", "Ga", "Ga", "Ga", "Ga", "Ga", "As", "As", "As", "As", "As", "Al", "Al", "Al", "Al", "Al", "Ga", "Pd", "Pd", "Pd", "Pd", "Pd", "Pd", "Pd", "Pd", "Pd", "Pd", "Zn", "Zn", "Zn", "Zn", "Zn", "Zn", "Zn", "Zn", "Zn", "Zn", "Pd", "Pd", "Pd", "Pd", "Pd", "Pd", "Pd", "Pd", "Pd", "Pd", "Zn", "Zn", "Zn", "Zn", "Zn", "Zn", "Zn", "Zn", "Zn", "Zn", "Pd", "Pd", "Pd", "Pd", "Pd", "Pd", "Pd", "Pd", "Pd", "Pd", "Zn", "Zn", "Zn", "Zn", "Zn", "Zn", "Zn", "Zn", "Zn", "Zn", "Pd", "Pd", "Pd", "Pd", "Pd", "Pd", "Pd", "Pd", "Pd", "Pd"], "cartesian_positions_angstrom": [[-4.075, 11.568, -13.767], [-4.538, 8.674, -13.749], [1.024, 7.957, -13.753], [-1.687, 8.315, -13.737], [0.641, 5.087, -13.688], [-5.224, 3.121, -13.692], [-2.144, 5.478, -13.666], [-2.568, 2.756, -13.662], [0.334, 2.322, -13.602], [-4.897, 5.866, -13.594], [-2.898, 9.908, -12.176], [2.297, 6.354, -12.155], [-1.351, 1.098, -12.142], [-0.543, 6.757, -12.03], [-3.288, 7.108, -11.96], [-0.107, 9.528, -11.923], [-6.46, 4.619, -11.865], [-6.113, 7.513, -11.868], [-0.963, 3.932, -11.833], [-3.698, 4.266, -11.686], [0.774, 5.257, -10.547], [-4.435, 8.82, -10.553], [3.684, 7.633, -10.421], [-1.619, 10.723, -10.22], [-2.106, 5.713, -10.198], [-2.04, 2.385, -10.166], [-6.011, 6.026, -9.909], [-0.06, 2.026, -8.553], [-3.901, 2.091, -8.572], [-3.655, 10.043, -8.53], [-3.988, 6.005, -8.525], [-0.209, 5.971, -8.483], [0.002, 8.063, -7.186], [-0.03, 0.047, -7.092], [-3.947, 8.004, -7.072], [-3.997, 4.033, -7.058], [-0.032, 3.99, -7.055], [-6.034, 4.013, -5.675], [2.026, 4.022, -5.694], [1.978, 8.019, -5.696], [-2.014, 4.009, -5.624], [-1.952, 8.033, -5.667], [-2.007, 10.037, -4.256], [-6.022, 6.022, -4.256], [2.007, 6.022, -4.256], [-2.007, 2.007, -4.256], [-2.007, 6.022, -4.256], [0.0, 10.037, -2.844], [-4.015, 6.022, -2.844], [-4.015, 10.037, -2.844], [0.0, 2.007, -2.844], [0.0, 6.022, -2.844], [-4.015, 4.015, -1.422], [-4.015, 8.029, -1.422], [0.0, 0.0, -1.422], [0.0, 4.015, -1.422], [0.0, 8.029, -1.422], [-6.022, 4.015, 0.0], [2.007, 4.015, 0.0], [2.007, 8.029, 0.0], [-2.007, 4.015, 0.0], [-2.007, 8.029, 0.0], [-2.007, 10.037, 1.411], [-6.022, 6.022, 1.411], [2.007, 6.022, 1.411], [-2.007, 2.007, 1.411], [-2.007, 6.022, 1.411], [0.0, 10.037, 2.822], [-4.015, 6.022, 2.822], [-4.015, 10.037, 2.822], [0.0, 2.007, 2.822], [0.0, 6.022, 2.822], [-4.015, 4.015, 4.245], [-4.015, 8.029, 4.245], [0.0, 0.0, 4.245], [0.0, 4.015, 4.245], [0.0, 8.029, 4.245], [-6.02, 4.008, 5.668], [2.006, 4.022, 5.666], [2.006, 8.025, 5.666], [-2.009, 4.008, 5.666], [-2.011, 8.032, 5.666], [-6.028, 6.025, 7.07], [-2.007, 6.019, 7.074], [-2.018, 1.999, 7.086], [2.001, 6.024, 7.095], [-2.013, 10.033, 7.097], [-4.019, 6.026, 8.474], [-0.002, 2.02, 8.491], [-0.002, 9.969, 8.51], [-4.027, 10.098, 8.515], [-0.014, 6.002, 8.511], [-4.029, 3.988, 9.852], [-3.972, 8.058, 9.865], [-0.012, 3.999, 9.942], [-0.016, 0.075, 9.971], [-0.003, 7.959, 9.984], [-6.004, 4.016, 11.346], [-2.084, 3.938, 11.372], [-2.029, 8.051, 11.393], [-5.969, 8.057, 11.38], [2.007, 8.032, 11.456], [-2.362, 6.007, 12.763], [-5.584, 5.966, 12.806], [2.69, 6.089, 12.89], [-1.946, 10.092, 12.917], [-2.675, 1.946, 12.93], [0.162, 4.146, 13.356], [-4.262, 3.285, 14.454], [-0.682, 8.548, 14.467], [-7.125, 3.747, 14.473], [-3.613, 9.002, 14.484], [2.12, 8.113, 14.532], [-3.928, 6.118, 14.663], [-1.085, 5.768, 14.834], [-1.459, 2.894, 14.827], [-6.736, 6.509, 14.887], [1.665, 5.356, 14.956], [-1.906, 10.147, 16.205], [-2.32, 7.444, 16.297], [-3.166, 1.686, 16.306], [-5.511, 4.809, 16.327], [-4.634, 10.604, 16.338], [-2.758, 4.504, 16.357], [-0.335, 1.196, 16.369], [0.501, 7.082, 16.385], [-5.054, 7.737, 16.397], [0.074, 4.116, 16.553], [2.106, 8.142, 18.123], [1.733, 5.358, 18.072], [-6.715, 6.488, 18.062], [-7.116, 3.7, 18.098], [-0.714, 8.572, 18.092], [-1.126, 5.77, 18.056], [-1.546, 2.894, 18.076], [-3.485, 8.966, 18.062], [-3.909, 6.121, 18.027], [-4.336, 3.297, 18.058], [-0.293, 1.316, 19.797], [-4.705, 10.558, 19.804], [-5.114, 7.727, 19.745], [-5.502, 4.912, 19.788], [-3.12, 1.711, 19.817], [0.489, 6.94, 19.788], [0.089, 4.124, 19.748], [-1.901, 10.154, 19.817], [-2.322, 7.34, 19.774], [-2.723, 4.516, 19.771], [2.11, 8.127, 21.519], [1.709, 5.314, 21.464], [-6.714, 6.534, 21.485], [-7.117, 3.722, 21.53], [-0.716, 8.537, 21.523], [-1.11, 5.725, 21.474], [-1.501, 2.922, 21.498], [-3.521, 8.938, 21.488], [-3.919, 6.139, 21.475], [-4.313, 3.326, 21.533], [-0.287, 1.314, 23.216], [-4.718, 10.518, 23.232], [-5.111, 7.735, 23.222], [-5.514, 4.947, 23.24], [-3.11, 1.704, 23.211], [0.511, 6.902, 23.196], [0.12, 4.128, 23.191], [-1.923, 10.14, 23.242], [-2.327, 7.331, 23.21], [-2.718, 4.55, 23.202], [2.094, 8.12, 24.896], [1.704, 5.314, 24.961], [-6.714, 6.555, 24.955], [-7.138, 3.715, 24.945], [-0.708, 8.509, 24.92], [-1.094, 5.732, 24.902], [-1.497, 2.935, 24.863], [-3.519, 8.914, 24.973], [-3.885, 6.142, 24.973], [-4.299, 3.314, 24.926]]}}, {"contact_face": "(100)", "contact_strains_percent": [1.7, -1.5], "area_angstrom2": 96.7, "formula": "Al30As48Ga25Pd53Zn40", "electron_barrier_eV": 0.88, "hole_barrier_eV": 0.86, "interface_energy_J_per_m2": 1.09, "rough_electron_barriers_at_the_semiconductors_upper_and_lower_faces_from_the_field_in_its_middle_eV": [1.0, 0.75], "depth_of_the_deepest_atom_whose_bonding_differs_from_the_bulks_angstrom": 4.2, "k_mesh": [6, 2, 1], "largest_force_eV_per_angstrom": 0.097, "relaxation_settled": true, "thickest_mixed_layer_angstrom": 0.6, "contact_atoms": 93, "contact_atoms_over_3.6_angstrom_from_the_semiconductors": 60, "structure_from_the_learned_potential": {"lattice_angstrom": [[4.015, 4.015, 0.0], [-12.044, 12.044, 0.0], [-3.99, -0.029, 37.672]], "species": ["Pd", "Pd", "Pd", "Pd", "Pd", "Pd", "Pd", "Pd", "Pd", "Pd", "Zn", "Zn", "Zn", "Zn", "Zn", "Zn", "Zn", "Zn", "Zn", "Zn", "Pd", "Pd", "Pd", "Pd", "Pd", "Pd", "Pd", "Pd", "Pd", "Pd", "Al", "Al", "Al", "Al", "Al", "Pd", "Al", "Pd", "As", "As", "As", "As", "As", "As", "Ga", "Ga", "Ga", "Ga", "Ga", "Ga", "As", "As", "As", "As", "As", "As", "Al", "Al", "Al", "Al", "Al", "Al", "As", "As", "As", "As", "As", "As", "Ga", "Ga", "Ga", "Ga", "Ga", "Ga", "As", "As", "As", "As", "As", "As", "Al", "Al", "Al", "Al", "Al", "Al", "As", "As", "As", "As", "As", "As", "Ga", "Ga", "Ga", "Ga", "Ga", "Ga", "As", "As", "As", "As", "As", "As", "Al", "Al", "Al", "Al", "Al", "Al", "As", "As", "As", "As", "As", "As", "Ga", "Ga", "Ga", "Ga", "Ga", "Ga", "As", "As", "As", "As", "As", "As", "Al", "Al", "Pd", "Al", "Al", "Al", "Ga", "Al", "Pd", "Pd", "Pd", "Pd", "Pd", "Pd", "Pd", "Pd", "Pd", "Pd", "Zn", "Zn", "Zn", "Zn", "Zn", "Zn", "Zn", "Zn", "Zn", "Zn", "Pd", "Pd", "Pd", "Pd", "Pd", "Pd", "Pd", "Pd", "Pd", "Pd", "Zn", "Zn", "Zn", "Zn", "Zn", "Zn", "Zn", "Zn", "Zn", "Zn", "Pd", "Pd", "Pd", "Pd", "Pd", "Pd", "Pd", "Pd", "Pd", "Pd", "Zn", "Zn", "Zn", "Zn", "Zn", "Zn", "Zn", "Zn", "Zn", "Zn"], "cartesian_positions_angstrom": [[-5.768, 11.845, -14.566], [-10.172, 12.232, -14.578], [-8.19, 14.256, -14.565], [-5.408, 7.467, -14.446], [1.456, 4.604, -14.472], [-7.788, 9.835, -14.503], [-2.964, 5.022, -14.39], [-0.966, 7.018, -14.378], [-0.565, 2.63, -14.405], [-3.407, 9.456, -14.358], [-5.989, 14.048, -13.156], [1.686, 2.359, -13.096], [-5.231, 5.324, -12.966], [-7.958, 12.038, -13.09], [-5.653, 9.709, -13.023], [-0.278, 0.378, -13.034], [1.285, 6.724, -12.96], [-7.638, 7.687, -12.976], [-3.272, 7.29, -12.796], [-0.657, 4.78, -12.799], [-8.163, 14.222, -11.714], [-10.091, 12.164, -11.68], [-2.938, 4.904, -11.579], [-5.818, 11.909, -11.67], [-1.028, 7.155, -11.545], [-5.561, 7.613, -11.518], [1.666, 4.46, -11.53], [-7.924, 9.917, -11.549], [-0.374, 2.478, -11.472], [-3.563, 9.606, -11.379], [-1.361, 9.36, -10.267], [-2.568, 2.732, -10.232], [-5.894, 9.899, -10.097], [1.864, 2.188, -10.111], [-6.19, 14.115, -10.096], [-7.828, 12.141, -9.792], [-2.049, 6.039, -9.647], [-0.011, 0.078, -9.7], [-0.318, 2.401, -8.817], [-3.831, 9.899, -8.738], [-8.086, 9.831, -8.69], [-0.007, 6.088, -8.375], [-4.066, 6.019, -8.336], [-8.396, 14.055, -8.368], [-3.986, 11.869, -7.195], [0.025, 0.185, -7.169], [-7.991, 11.856, -7.134], [-4.06, 8.092, -7.082], [0.062, 4.075, -7.031], [-4.022, 4.034, -6.937], [-5.988, 12.016, -5.73], [-10.023, 12.05, -5.728], [-2.061, 8.034, -5.631], [-6.06, 8.039, -5.683], [2.075, 4.023, -5.678], [-1.962, 4.014, -5.629], [-6.022, 10.037, -4.256], [-10.037, 10.037, -4.256], [-2.007, 6.022, -4.256], [-6.022, 6.022, -4.256], [2.007, 2.007, -4.256], [-2.007, 2.007, -4.256], [-4.015, 10.037, -2.844], [-8.029, 10.037, -2.844], [0.0, 6.022, -2.844], [-4.015, 6.022, -2.844], [-8.029, 14.051, -2.844], [0.0, 2.007, -2.844], [-8.029, 8.029, -1.422], [-8.029, 12.044, -1.422], [-4.015, 4.015, -1.422], [-4.015, 8.029, -1.422], [0.0, 0.0, -1.422], [0.0, 4.015, -1.422], [-6.022, 12.044, 0.0], [-10.037, 12.044, 0.0], [-2.007, 8.029, 0.0], [-6.022, 8.029, 0.0], [2.007, 4.015, 0.0], [-2.007, 4.015, 0.0], [-6.022, 10.037, 1.411], [-10.037, 10.037, 1.411], [-2.007, 6.022, 1.411], [-6.022, 6.022, 1.411], [2.007, 2.007, 1.411], [-2.007, 2.007, 1.411], [-4.015, 10.037, 2.822], [-8.029, 10.037, 2.822], [0.0, 6.022, 2.822], [-4.015, 6.022, 2.822], [-8.029, 14.051, 2.822], [0.0, 2.007, 2.822], [-8.029, 8.029, 4.245], [-8.029, 12.044, 4.245], [-4.015, 4.015, 4.245], [-4.015, 8.029, 4.245], [0.0, 0.0, 4.245], [0.0, 4.015, 4.245], [-6.029, 12.079, 5.671], [-10.041, 12.059, 5.682], [-2.0, 8.009, 5.67], [-6.03, 8.041, 5.663], [2.013, 3.997, 5.686], [-1.998, 3.966, 5.679], [-2.016, 10.037, 7.038], [-6.066, 10.067, 7.046], [-1.969, 5.979, 7.052], [-6.077, 14.081, 7.101], [-1.942, 1.966, 7.121], [2.012, 2.006, 7.124], [-4.002, 6.012, 8.431], [-4.044, 10.058, 8.427], [0.035, 5.92, 8.48], [-8.069, 10.12, 8.47], [-8.059, 14.092, 8.594], [0.053, 1.936, 8.605], [-0.084, 7.973, 9.766], [-8.061, 8.084, 9.797], [-4.038, 8.043, 9.822], [-8.088, 12.078, 9.989], [0.06, 3.957, 9.995], [-11.967, 12.023, 10.136], [-2.096, 3.916, 11.214], [-6.063, 8.013, 11.209], [-2.025, 8.062, 11.242], [-6.004, 12.066, 11.275], [2.03, 4.044, 11.594], [-9.958, 11.92, 11.651], [-2.037, 6.044, 12.585], [-6.072, 10.02, 12.603], [-0.237, 4.344, 12.928], [-9.985, 14.029, 13.035], [-9.647, 9.685, 13.094], [1.711, 6.282, 13.099], [-0.887, 8.901, 13.288], [-7.008, 7.237, 13.333], [-9.8, 11.85, 14.403], [2.027, 4.091, 14.495], [-5.252, 11.327, 14.52], [-7.476, 9.454, 14.523], [-7.817, 13.88, 14.527], [-0.539, 6.672, 14.538], [-0.051, 2.072, 14.548], [-2.66, 4.7, 14.561], [-3.054, 9.111, 14.619], [-4.865, 6.972, 14.641], [-0.314, 4.367, 15.798], [-7.563, 11.666, 15.864], [-2.318, 2.393, 15.923], [-5.24, 9.202, 16.003], [-5.616, 13.616, 15.946], [-11.924, 11.987, 15.991], [-2.692, 6.847, 16.042], [-9.953, 13.99, 16.023], [-7.127, 7.239, 16.084], [-4.8, 4.795, 16.096], [1.847, 4.215, 17.377], [-9.714, 11.765, 17.394], [-5.38, 11.432, 17.443], [-2.515, 4.578, 17.441], [-7.424, 9.462, 17.455], [-0.488, 6.557, 17.453], [-0.163, 2.21, 17.434], [-2.994, 9.036, 17.51], [-4.935, 7.008, 17.516], [-7.736, 13.791, 17.475], [-0.338, 4.399, 18.877], [-9.976, 14.022, 18.824], [-7.535, 11.6, 18.911], [-5.188, 9.219, 18.909], [-2.73, 6.807, 18.905], [-2.348, 2.394, 18.886], [-11.971, 12.021, 18.822], [-9.558, 9.583, 18.913], [-7.166, 7.229, 18.903], [-4.759, 4.788, 18.897], [-0.137, 2.186, 20.285], [-9.763, 11.81, 20.261], [-7.343, 9.385, 20.389], [-4.962, 7.009, 20.377], [-2.566, 4.616, 20.331], [1.878, 4.187, 20.258], [-7.765, 13.822, 20.313], [-5.322, 11.385, 20.354], [-2.967, 9.028, 20.372], [-0.56, 6.625, 20.358], [-0.338, 4.412, 21.742], [-9.968, 14.018, 21.688], [-7.546, 11.603, 21.757], [-5.153, 9.197, 21.861], [-2.76, 6.82, 21.824], [-2.359, 2.388, 21.73], [-11.962, 12.014, 21.699], [-9.564, 9.602, 21.752], [-7.151, 7.2, 21.866], [-4.768, 4.808, 21.825]]}, "structure_relaxed_in_r2scan": {"lattice_angstrom": [[4.015, 4.015, 0.0], [-12.044, 12.044, 0.0], [-3.993, -0.023, 37.625]], "species": ["Pd", "Pd", "Pd", "Pd", "Pd", "Pd", "Pd", "Pd", "Pd", "Pd", "Zn", "Zn", "Zn", "Zn", "Zn", "Zn", "Zn", "Zn", "Zn", "Zn", "Pd", "Pd", "Pd", "Pd", "Pd", "Pd", "Pd", "Pd", "Pd", "Pd", "Al", "Al", "Al", "Al", "Al", "Pd", "Al", "Pd", "As", "As", "As", "As", "As", "As", "Ga", "Ga", "Ga", "Ga", "Ga", "Ga", "As", "As", "As", "As", "As", "As", "Al", "Al", "Al", "Al", "Al", "Al", "As", "As", "As", "As", "As", "As", "Ga", "Ga", "Ga", "Ga", "Ga", "Ga", "As", "As", "As", "As", "As", "As", "Al", "Al", "Al", "Al", "Al", "Al", "As", "As", "As", "As", "As", "As", "Ga", "Ga", "Ga", "Ga", "Ga", "Ga", "As", "As", "As", "As", "As", "As", "Al", "Al", "Al", "Al", "Al", "Al", "As", "As", "As", "As", "As", "As", "Ga", "Ga", "Ga", "Ga", "Ga", "Ga", "As", "As", "As", "As", "As", "As", "Al", "Al", "Pd", "Al", "Al", "Al", "Ga", "Al", "Pd", "Pd", "Pd", "Pd", "Pd", "Pd", "Pd", "Pd", "Pd", "Pd", "Zn", "Zn", "Zn", "Zn", "Zn", "Zn", "Zn", "Zn", "Zn", "Zn", "Pd", "Pd", "Pd", "Pd", "Pd", "Pd", "Pd", "Pd", "Pd", "Pd", "Zn", "Zn", "Zn", "Zn", "Zn", "Zn", "Zn", "Zn", "Zn", "Zn", "Pd", "Pd", "Pd", "Pd", "Pd", "Pd", "Pd", "Pd", "Pd", "Pd", "Zn", "Zn", "Zn", "Zn", "Zn", "Zn", "Zn", "Zn", "Zn", "Zn"], "cartesian_positions_angstrom": [[-5.768, 11.847, -14.519], [-10.178, 12.237, -14.526], [-8.186, 14.253, -14.493], [-5.398, 7.462, -14.412], [1.458, 4.596, -14.443], [-7.791, 9.831, -14.43], [-2.973, 5.031, -14.382], [-0.95, 7.002, -14.373], [-0.549, 2.61, -14.378], [-3.406, 9.456, -14.338], [-5.993, 14.047, -13.11], [1.68, 2.36, -13.061], [-5.226, 5.306, -12.976], [-7.958, 12.035, -13.042], [-5.639, 9.704, -12.999], [-0.285, 0.378, -12.981], [1.279, 6.733, -12.971], [-7.635, 7.673, -12.931], [-3.258, 7.271, -12.818], [-0.668, 4.783, -12.83], [-8.174, 14.222, -11.631], [-10.085, 12.164, -11.626], [-2.942, 4.895, -11.576], [-5.822, 11.891, -11.616], [-1.025, 7.146, -11.543], [-5.528, 7.6, -11.494], [1.634, 4.468, -11.5], [-7.898, 9.889, -11.488], [-0.427, 2.514, -11.463], [-3.512, 9.575, -11.388], [-1.317, 9.353, -10.269], [-2.611, 2.723, -10.22], [-5.85, 9.854, -10.109], [1.785, 2.224, -10.129], [-6.148, 14.094, -10.132], [-7.801, 12.198, -9.713], [-2.068, 6.042, -9.647], [0.007, 0.102, -9.668], [-0.398, 2.4, -8.8], [-3.821, 9.878, -8.732], [-8.082, 9.815, -8.722], [-0.03, 6.103, -8.35], [-4.071, 6.004, -8.302], [-8.544, 14.09, -8.327], [-3.977, 11.85, -7.229], [0.025, 0.183, -7.164], [-7.968, 11.863, -7.16], [-4.07, 8.076, -7.084], [0.064, 4.089, -7.052], [-4.025, 4.032, -6.914], [-5.977, 12.019, -5.736], [-10.01, 12.045, -5.734], [-2.072, 8.034, -5.619], [-6.072, 8.041, -5.677], [2.071, 4.024, -5.669], [-1.952, 4.011, -5.624], [-6.022, 10.037, -4.256], [-10.037, 10.037, -4.256], [-2.007, 6.022, -4.256], [-6.022, 6.022, -4.256], [2.007, 2.007, -4.256], [-2.007, 2.007, -4.256], [-4.015, 10.037, -2.844], [-8.029, 10.037, -2.844], [0.0, 6.022, -2.844], [-4.015, 6.022, -2.844], [-8.029, 14.051, -2.844], [0.0, 2.007, -2.844], [-8.029, 8.029, -1.422], [-8.029, 12.044, -1.422], [-4.015, 4.015, -1.422], [-4.015, 8.029, -1.422], [0.0, 0.0, -1.422], [0.0, 4.015, -1.422], [-6.022, 12.044, 0.0], [-10.037, 12.044, 0.0], [-2.007, 8.029, 0.0], [-6.022, 8.029, 0.0], [2.007, 4.015, 0.0], [-2.007, 4.015, 0.0], [-6.022, 10.037, 1.411], [-10.037, 10.037, 1.411], [-2.007, 6.022, 1.411], [-6.022, 6.022, 1.411], [2.007, 2.007, 1.411], [-2.007, 2.007, 1.411], [-4.015, 10.037, 2.822], [-8.029, 10.037, 2.822], [0.0, 6.022, 2.822], [-4.015, 6.022, 2.822], [-8.029, 14.051, 2.822], [0.0, 2.007, 2.822], [-8.029, 8.029, 4.245], [-8.029, 12.044, 4.245], [-4.015, 4.015, 4.245], [-4.015, 8.029, 4.245], [0.0, 0.0, 4.245], [0.0, 4.015, 4.245], [-6.03, 12.08, 5.664], [-10.041, 12.057, 5.673], [-2.0, 8.011, 5.66], [-6.031, 8.041, 5.657], [2.012, 3.992, 5.672], [-2.001, 3.966, 5.668], [-2.013, 10.035, 7.048], [-6.065, 10.067, 7.054], [-1.976, 5.98, 7.054], [-6.074, 14.081, 7.111], [-1.951, 1.96, 7.119], [2.013, 2.003, 7.127], [-4.0, 6.019, 8.432], [-4.042, 10.048, 8.426], [0.028, 5.92, 8.469], [-8.067, 10.118, 8.471], [-8.06, 14.098, 8.59], [0.045, 1.919, 8.586], [-0.068, 7.973, 9.768], [-8.055, 8.073, 9.798], [-4.04, 8.041, 9.839], [-8.077, 12.082, 9.996], [0.041, 3.944, 9.981], [-11.97, 12.023, 10.163], [-2.09, 3.914, 11.218], [-6.065, 8.017, 11.206], [-2.013, 8.071, 11.223], [-5.996, 12.079, 11.259], [2.007, 4.024, 11.569], [-9.953, 11.912, 11.642], [-2.011, 6.052, 12.556], [-6.074, 10.03, 12.597], [-0.212, 4.39, 13.02], [-9.957, 14.017, 13.038], [-9.666, 9.682, 13.097], [1.711, 6.258, 13.09], [-0.914, 8.925, 13.293], [-7.005, 7.236, 13.346], [-9.792, 11.84, 14.407], [2.065, 4.07, 14.482], [-5.249, 11.32, 14.524], [-7.469, 9.448, 14.519], [-7.808, 13.866, 14.506], [-0.565, 6.713, 14.543], [-0.044, 2.07, 14.505], [-2.67, 4.733, 14.523], [-3.074, 9.114, 14.64], [-4.864, 6.986, 14.658], [-0.304, 4.368, 15.805], [-7.561, 11.667, 15.87], [-2.322, 2.395, 15.905], [-5.247, 9.214, 16.045], [-5.611, 13.618, 15.949], [-11.915, 11.986, 15.963], [-2.695, 6.838, 16.073], [-9.953, 13.995, 16.009], [-7.126, 7.239, 16.104], [-4.8, 4.808, 16.106], [1.858, 4.214, 17.354], [-9.726, 11.782, 17.37], [-5.383, 11.45, 17.44], [-2.501, 4.562, 17.409], [-7.425, 9.466, 17.46], [-0.484, 6.566, 17.452], [-0.151, 2.198, 17.409], [-2.983, 9.029, 17.514], [-4.936, 7.018, 17.518], [-7.746, 13.804, 17.466], [-0.33, 4.391, 18.851], [-9.978, 14.029, 18.817], [-7.549, 11.614, 18.895], [-5.186, 9.232, 18.915], [-2.725, 6.793, 18.905], [-2.333, 2.385, 18.871], [-11.972, 12.024, 18.82], [-9.576, 9.607, 18.909], [-7.175, 7.228, 18.91], [-4.744, 4.791, 18.895], [-0.132, 2.186, 20.283], [-9.766, 11.824, 20.253], [-7.362, 9.406, 20.377], [-4.961, 7.015, 20.366], [-2.551, 4.602, 20.316], [1.882, 4.187, 20.244], [-7.773, 13.828, 20.321], [-5.342, 11.407, 20.347], [-2.953, 9.02, 20.36], [-0.538, 6.61, 20.346], [-0.335, 4.405, 21.732], [-9.974, 14.03, 21.689], [-7.554, 11.615, 21.754], [-5.157, 9.202, 21.828], [-2.747, 6.815, 21.797], [-2.345, 2.383, 21.716], [-11.97, 12.018, 21.699], [-9.582, 9.618, 21.742], [-7.152, 7.208, 21.834], [-4.766, 4.798, 21.799]]}}], "notes_on_the_results": {"notes": ["the search could add or remove atoms at the chemical potentials given, as if from a reservoir, and the interface energy includes what that gained; had the two crystals been their only source, with pure elements left over or the alloy's proportions shifted, the same cells would give 1.70 J/m², or less if those elements reacted in turn", "along (001) this ordered alloy is a stack of pure planes, and the search tried only three of each face's four endings, so which parent compound's layer meets the contact, and a surplus of up to a plane, may come from that limit or from only a slight preference"]}, "run_times": ["structure search with the learned potential PET-MAD, 7 runs (92 to 196 atoms): 551 to 1,070 s each on 16 vCPUs (AMD EPYC, Intel Xeon).", "r²SCAN relaxation in our DFT code, 4 runs (120 to 196 atoms): 145 to 440 s each on 16 vCPUs (AMD EPYC).", "r²SCAN single point in our DFT code (140 atoms): 1,311 s on 16 vCPUs (Intel Xeon).", "r²SCAN single point in our DFT code (120 atoms): 530 s on 16 vCPUs (Intel Xeon).", "r²SCAN single point in our DFT code, 2 runs (178 to 196 atoms): 248 to 345 s each on 60 vCPUs (AMD EPYC)."]}